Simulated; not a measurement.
{"formula": "Cs2HgNbBr6", "space_group": "R-3m", "property": "magnetic ground state among collinear orders", "method": {"name": "r²SCAN+rVV10", "program": "dft", "known_error": "On insulators without a U in our tests, it told rightly whether a magnet has a net moment or is an antiferromagnet in 124 of 135, missed measured ordered moments by 0.4 μB on average, and gave an order to 9 of 22 that really have none. Its competing phases and elements may have used any of our builds. Put on one zero, their energies agreed within 0.13 meV per atom in nine of ten, but about one magnetic run in fifty ended in another state."}, "notes": ["The moments are spins alone, and a site's is that within a sphere whose radius is about 0.4 of its atom's shortest bond. That holds only a third to three quarters of a 4d or 5d ion's spin.", "A label such as Nb1 counts that element's sites, in the structure's order.", "The values with spin–orbit coupling rest on a further run, with no atom moved and the spins started along c. All the others leave it out.", "Without a U, the gap in r²SCAN+rVV10 of a compound with moments on an open d shell can be several times too narrow."], "caution": "Some of these results are doubtful; see the notes after them.", "structure": {"cell": {"a": 7.508, "c": 52.114}, "sites": [["Cs", "6c", 0, 0, 0.1373], ["Cs", "6c", 0, 0, 0.3046], ["Hg", "6c", 0, 0, 0.4155], ["Nb", "3a", 0, 0, 0], ["Nb", "3b", 0, 0, 0.5], ["Br", "18h", 0.1616, 0.8384, 0.0288], ["Br", "18h", 0.162, 0.838, 0.4712]], "relaxed_in": "r²SCAN+rVV10", "starting_structure": "a calculated one from the Alexandria database"}, "values": {"magnetic_order": "ferromagnetic", "kind_of_order_is_decided_in_this_method": false, "net_moment_μB_per_formula_unit": 1.0, "magnetisation_T": 0.028, "site_moments_μB": {"Nb1": 0.69, "Nb2": 0.71}, "with_spin_orbit": {"sizes_of_spin_moments_μB": {"Nb": 0.7}, "net_spin_moment_μB_per_formula_unit": 1.0}, "without_it_on_the_same_k_points": {"sizes_of_spin_moments_μB": {"Nb": 0.7}, "net_spin_moment_μB_per_formula_unit": 1.0}, "list_of_orders_from_another_structure_or_filling": [{"order": "spins opposed in none of the Nb1–Nb1 pairs at 7.43 Å, none at 7.55 Å and all of the Nb1–Nb2 pairs at 9.61 Å", "energy_meV_per_magnetic_atom": -0.1}, {"order": "spins opposed in none of the Nb1–Nb1 pairs at 7.43 Å, none at 7.55 Å and half of the Nb1–Nb2 pairs at 9.61 Å", "energy_meV_per_magnetic_atom": 0.0}, {"order": "spins opposed in all of the Nb1–Nb1 pairs at 7.43 Å, half at 7.55 Å and all of the Nb1–Nb2 pairs at 9.61 Å", "energy_meV_per_magnetic_atom": 0.0}, {"order": "parallel spins", "energy_meV_per_magnetic_atom": 0}]}, "ground_state": {"method": "r²SCAN+rVV10", "program": "dft", "energy_above_hull_meV_per_atom": 115}, "notes_on_the_results": {"notes": ["By their coarse meshes of k-points, the list's energies can be several meV off.", "The runs in the list of orders had another structure, spin state or filling of the orbitals than the ground state, so their energies don't measure the coupling of its spins.", "The crystal's strongest bonds, judged by their lengths, formed layers before its relaxation, and now form a three-dimensional network.", "The magnetic order is undecided, since the lowest states are too close to rank with confidence. One of them has opposed spins and no net moment, and the values are for another. The spins lie 7.4 Å or more apart and hardly couple, so they would be paramagnetic at all but the lowest temperatures.", "No state is clearly lower than this one, of those found from 23 collinear starts. The list's distances and energies, per Nb, are from rougher runs with fewer k-points, on one structure close to the final one. With the two compared states relaxed and with the full k-points, the best other state lies 0.1 meV per Nb lower. That is so slight that parallel spins are shown by convention. In the rougher runs, an opposed order at 0.0 meV per Nb has a gap in r²SCAN+rVV10 that is 0.21 eV wider than parallel spins'. The list leaves out further states, from 0.0 up.", "Parallel spins gain 86 meV per Nb on leaving the crystal's symmetry, under which the electrons share a degenerate level's orbitals equally. That comes from filling some of those orbitals rather than others, together with the distortion, and mostly from the filling if the atoms hardly move.", "A distortion to a lower symmetry strains the crystal by up to 2.1% and shifts atoms by up to 0.08 Å, which is averaged out in the structure that is given. Before that averaging, Nb2 has 6 Br (4 at 2.58 and 2 at 2.60 Å)."]}}